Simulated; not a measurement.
{"formula": "Au5ZnGa", "space_group": "Cmcm", "property": "optical response and colour of a metal", "method": {"name": "r²SCAN", "program": "dft", "known_error": "In our tests on 21 metals, its reflectance near 633 nm missed the measured one by 4 percentage points in the median, but by 19 to 28 in copper, TiN and AuAl₂, and in an earlier test by 38 in VN."}, "notes": ["The spectrum is that of independent particles, without local fields or spin–orbit coupling. The free electrons' damping isn't calculated, but taken as 0.1 eV. The transitions between bands are smeared by 0.1 eV, and their lifetimes, which would smooth peaks and dips, are left out.", "A reflectance is a flat surface's at normal incidence, and the colour is that of its mirror reflection in daylight. They and ε are means over polarisations. The film is free-standing and has that mean ε, and the sunlight is AM1.5G. The sphere is far smaller than the wavelength, and a value for a range is a mean over photon energy.", "r²SCAN puts the filled d bands of Au too high, so any transitions from them begin too low, in a true metal by some tenths of an eV.", "The lowest plasmon is taken as the first energy at which ε₁ rises through zero with an ε₂ under 2, or under 5 if that zero is sharp."], "values": {"unscreened_plasma_energy_of_free_electrons_eV": 6.64, "least_unscreened_plasma_energy_over_polarisations_eV": 6.25, "polarisation_of_plasmon_and_onset": "along a", "lowest_plasmon_eV": null, "interband_onset_eV": null, "reflectance_percent": {"450 nm": 62, "550 nm": 66, "633 nm": 71, "650 nm": 72}, "permittivity_at_633_nm": {"ε1": -14, "ε2": 17}, "interband_ε2": {"0.5 eV": 61, "0.75 eV": 53, "1 eV": 42, "1.25 eV": 30, "1.5 eV": 23, "2 eV": 15, "3 eV": 8.7, "5 eV": 4.9}, "plasmonic_quality_−ε1/ε2_at_633_nm": 0.86, "colour_CIELAB": {"L*": 85, "a*": 1, "b*": 4, "C*": 4}, "sunlight_absorbed_by_an_opaque_piece_percent": 27, "daylight_through_a_10_nm_film_percent": 26, "width_of_hyperbolic_range_eV": 0.0, "absorption_of_a_small_sphere_in_water_um2_per_um3": {"400 to 700 nm": 18, "700 to 1350 nm": 3.3}, "mean_interband_ε2_from_800_to_2500_nm": 41}, "structure": {"cell": {"a": 7.464, "b": 5.947, "c": 10.927}, "sites": [["Au", "4c", 0, 0.0334, 0.25], ["Au", "16h", 0.1946, 0.3613, 0.1082], ["Zn", "4a", 0, 0, 0], ["Ga", "4c", 0, 0.6175, 0.25]], "relaxed_in": "r²SCAN", "starting_structure": "a calculated one from the Alexandria database"}, "ground_state": {"method": "r²SCAN", "program": "dft", "energy_above_hull_meV_per_atom": 23, "magnetic_order": "none"}, "notes_on_the_results": {"notes": ["The free electrons' plasma energy is 6.64 eV (7.2 along a, 6.2 along b and 6.5 along c). The plasmon is given for light polarised along a, where the crystal conducts best. That polarisation's ε₁ first rises through zero at 9.10 eV, but with an ε₂ of 2.7 that is too damped to count as a plasmon. With such a loss a zero counts only if its width is under a fifth of its energy, and this one's width is more than that energy. That polarisation has no plasmon up to 22 eV.", "For light polarised along a, the ε₂ of the transitions between bands is already over 1 at 0.3 eV, the lowest energy that is looked at, so no onset is given.", "At 633 nm, depending on the polarisation, it reflects 71% along a, 68% along b and 74% along c, a contrast of 6 points.", "The absorption of a small sphere of it in water has no strong, clear peak between 0.5 and 5 eV, but rises to 85 μm² per μm³ by 5 eV. The sphere's plasmon needs ε₁ near −3.5 and a small ε₂."]}, "run_times": {"this_property": ["r²SCAN single point with independent-particle optics (14 atoms, 288 k-points, 144-point k-mesh for the optics, 196 bands, k·p interpolation between the k-points): 4.0 min on 4 vCPUs (AMD EPYC)."]}}